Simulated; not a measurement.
{"step": "H2O* + O* → 2 OH*", "face": "MnP-type RhSi(011)", "about": "Part of a network of reactions for the thermal atomic layer deposition of RhSi on itself. The slab was cut from the crystal at rev-vdW-DF2's lattice (a = 5.570, b = 3.107, c = 6.393 Å), and is 7.0 Å thick, with its lowest 50% of atoms held and Si outermost. In rev-vdW-DF2 it had the lowest surface energy of 38 endings of 9 low-index faces that aren't polar, each in its smallest cell, at chemical potentials midway between those of the film's equilibria with its two neighbouring solids. In rev-vdW-DF2's tests of this slab with Cl, CO and an adatom, a finer k-mesh than the energies' moved an energy of adsorption by up to 0.02 eV (1.2%), and more held layers by 0.05 eV (3.8%), where the percentages are of those energies' mean size. The film is taken to be this form of the crystal, though it may grow in another, or be amorphous.", "method": "Plane-wave PAW DFT in our DFT code. rev-vdW-DF2 made the structures and vibrations, from starts that learned potentials proposed, and r²SCAN+rVV10, optB88-vdW and RPBE are single points on those structures. optB88-vdW is close kin to rev-vdW-DF2, so their agreement shows little, and RPBE has no dispersion, so it binds large fragments too weakly. A star marks what is adsorbed. Each fragment is alone in its cell on a clean face, where a film that grows is crowded and rough. Energies are electronic, with no zero-point energy unless they say so. The slab is Rh48Si48, with its lowest 48 atoms held, in a cell of 1.58 nm² by 22.5 Å, with a dipole correction. Its k-mesh is 2×2 shifted for structures and 2×2 shifted for energies, which are extrapolated from a Gaussian smearing of 0.2 eV. Each energy had a search for lower electronic states. rev-vdW-DF2's also tested for a magnet, and the other methods have spin only where it found one. Wavenumbers are with the slab held still, so by the reduced mass the stretch of a bond to one of its atoms is too low, by up to about half where that atom is much the lighter. Reactants and products are each at their lowest found, and apart, from runs that aren't among those timed here. Atoms count as bonded within 1.22 times the sum of their covalent radii plus 0.1 Å, and hollows of different stacking aren't told apart.", "search": "The learned potential PET-MAD began 18 scans and 40 guesses with the bonds half made, and refined the lowest, which it also tried at 24 other places. Another learned potential climbed from 32 copies of the lowest tops. DFT tried 4 of the lowest paths, and a lower one may exist. Moves between sites and conformers are taken to be faster than the step. One calculator jumped between all these structures, which is the likely cause of any warning on its trajectory's energy.", "known_errors": ["Against 15 barriers of small molecules on Ru, Rh, Ir and NiAl, derived from measurements (three are those of functionals that match molecular beams, one of them RPBE), the mean absolute error was 0.41 eV (46% of the mean size) in rev-vdW-DF2, 0.50 (55%) in r²SCAN+rVV10, 0.35 (39%) in optB88-vdW and 0.16 (18%) in RPBE. On average rev-vdW-DF2 put the 7 from the gas 0.56 eV (77%) too low, the 5 splittings on the surface 0.29 eV (31%) too low and the 3 recombinations 0.28 eV (22%) too high. In rev-vdW-DF2, 29 differences between them of over 0.2 eV (0.87 on average) were 58% off, and 86% had the right sign. So rev-vdW-DF2 missed our pass mark (0.2 eV and 25%, with differences under 50% off and 85% right in sign). RPBE met it. Trends between faces are barely tested. No measured case had a halogen, a precursor or a large ligand, or was on Mo or a silicide.", "A random 162 steps were searched again on PET-MAD alone, about three times as hard and from another seed. In rev-vdW-DF2 its top was over 0.1 eV lower (about 14% of a typical barrier) in 24, and that much higher in 11. Only 10 of the lower ones were converged saddles that lead to the products, and those were at most 0.5 eV lower.", "As a test of the program alone, VASP made r²SCAN+rVV10 single points on the same structures for 1099 steps of smaller fragments without spin. Its barriers differed from our DFT code's by a mean 0.004 eV (0.6% of their mean size), and by at most 0.03."], "outcome": "The top is a saddle that was converged on DFT's forces, with a negative curvature along its mode. DFT relaxations from its two sides gave the structures before and after it. Those could stop at 0.05 eV/Å, so either may be a shelf and no true minimum.", "top_above_the_reactants_eV": {"rev-vdW-DF2": -0.09, "r²SCAN+rVV10": -0.09, "optB88-vdW": -0.09, "RPBE": -0.05, "range": "0.04 eV, of values near zero (0.00 eV without RPBE)"}, "reaction_energy_eV": {"rev-vdW-DF2": -1.93, "r²SCAN+rVV10": -2.11, "optB88-vdW": -1.98, "RPBE": -2.07, "range": "0.18 eV, 9% of their mean size (0.18 eV without RPBE)", "signs": "agree"}, "rates": {"about": "By transition-state theory, at kT/h over the highest in free energy of the top and the two sides, with no tunnelling, diffusion or count of equivalent paths. Where two fragments meet, a constant is per site, and is to be multiplied by both coverages. The adsorbate's atoms vibrate harmonically on a rigid slab, with imaginary modes and those under 50 cm⁻¹ raised to that, which understates the entropy of what is loosely bound.", "°C": [200, 300, 400], "forward": "In every method its free energy only falls, so it's at the theory's ceiling of kT/h, about 1e13 per s.", "backward": {"rev-vdW-DF2_zero_point_change_to_the_top_eV": -0.09, "rev-vdW-DF2_prefactor_over_the_top_at_300_°C_per_s": "1.5e+12", "log10_rate_constant_per_s": {"rev-vdW-DF2": [-7.6, -3.9, -1.3], "r²SCAN+rVV10": [-9.5, -5.5, -2.7], "optB88-vdW": [-8.1, -4.3, -1.7], "RPBE": [-9.1, -5.1, -2.4], "range": [1.9, 1.6, 1.4], "range_without_RPBE": [1.9, 1.6, 1.4]}}}, "in_rev-vdW-DF2": {"apart": {"H2O*": "O to 1 Si", "O*": "O to 1 Rh and 1 Si", "OH*": "O to 1 Si"}, "along_the_path": {"before": {"eV_against_the_top_on_the_structures_mesh": -0.07, "parting_O1–H3_Å": 1.04, "forming_H3–O4_Å": 1.54, "bonded": "O to 1 Rh; O to 1 Si"}, "top": {"eV_against_the_top_on_the_structures_mesh": 0.0, "parting_O1–H3_Å": 1.27, "forming_H3–O4_Å": 1.18, "bonded": "O to 1 Rh; O to 1 Si"}, "after": {"eV_against_the_top_on_the_structures_mesh": -0.02, "parting_O1–H3_Å": 1.51, "forming_H3–O4_Å": 1.05, "bonded": "O to 1 Rh; O to 1 Si"}}, "at_the_top": {"bonds_to_the_slab_Å": {"O1–Rh(s)": [2.19], "O4–Si(s)": [1.6]}, "own_bonds_Å": {"O1–H2": 0.97, "H3–O4": 1.18}, "bader_charge_e": -1.36, "bader_charges_e": {"O1": -1.07, "H2": 0.52, "H3": 0.61, "O4": -1.42}, "work_function_eV": {"clean": 4.84, "with_it": 5.28}, "d_band_centre_of_the_bonded_atoms_when_clean_eV": -2.07, "largest_move_of_a_slab_atom_Å": 0.31, "wavenumbers_cm-1": "654i 102 146 172 355 461 652 715 798 1282 1503 3634", "structure_Å": "O1 0.00 0.00 1.57; H2 0.87 -0.42 1.68; H3 0.07 1.23 1.89; O4 0.04 2.40 1.84; Rh(s) -0.43 0.22 -0.57; Si(s) -0.26 2.71 0.29"}}, "notes": ["In rev-vdW-DF2, r²SCAN+rVV10, optB88-vdW, RPBE the top lies below the reactants or the products, so the barrier is only the rise to the higher of those."], "notes_on_the_results": {"doubts": ["The minimum just before the top, with the reactants side by side, lies 0.15 eV below them apart, so the barrier from there is that much higher."]}, "run_times": ["a search for a fragment's poses with the learned potential PET-MAD (99 atoms): 127 s on 16 vCPUs (AMD EPYC).", "a search for a step's saddles with the learned potential PET-MAD (100 atoms): 1,125 s on 16 vCPUs (AMD EPYC).", "rev-vdW-DF2 search for a saddle and its ends in our DFT code, with the learned potential PET-MAD choosing the steps, 2 runs (100 atoms): 216 to 569 s each on 16 vCPUs (AMD EPYC).", "rev-vdW-DF2 relaxation of a slab in our DFT code (96 atoms): 34 s on 16 vCPUs (AMD EPYC).", "rev-vdW-DF2 single point on a slab in our DFT code, with a search for lower electronic states, 3 runs (96 to 100 atoms): 20 to 224 s each on 16 vCPUs (AMD EPYC).", "r²SCAN+rVV10 single point on a slab in our DFT code, with a search for lower electronic states, 2 runs (96 to 100 atoms): 98 to 125 s each on 16 vCPUs (AMD EPYC).", "optB88-vdW single point on a slab in our DFT code, with a search for lower electronic states, 2 runs (96 to 100 atoms): 32 to 34 s each on 16 vCPUs (AMD EPYC).", "RPBE single point on a slab in our DFT code, with a search for lower electronic states, 2 runs (96 to 100 atoms): 19 to 27 s each on 16 vCPUs (AMD EPYC).", "searches for saddles and their ends with a learned potential, and not DFT (100 atoms): 25 s on one shared H100.", "rev-vdW-DF2 force constants of an adsorbate by finite differences in our DFT code (100 atoms): 366 s on 16 vCPUs (AMD EPYC)."]}